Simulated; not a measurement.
{"formula": "Ca2Bi2Se5", "space_group": "P-3m1", "property": "infrared spectrum", "method": {"name": "r²SCAN+rVV10, from the harmonic vibrations at Γ and the Born charges, with the response to a field in r²SCAN", "program": "dft", "known_error": "In our tests of r²SCAN on 200 measured infrared and Raman lines of 41 crystals, half of the frequencies were within 1.6% and nine in ten within 7%, soft ones worst, but no intensity was compared with a measurement."}, "notes": ["By symmetry, the optical modes are 4A1g + 4Eg, seen in Raman spectra alone; and 4A2u + 4Eu, seen in infrared spectra alone.", "Only a few kinds of bond are examined in naming a mode's motion, so it may also stretch others.", "The lines are at their harmonic, transverse frequencies. Stability away from Γ wasn't calculated. Intensities are areas, averaged over directions and for a mole of the formula as it's written. A relative one has the largest as 100, and is null where symmetry forbids the line. Brackets give the direction of the field that is absorbed. Only the main shares of the kinetic energy are given.", "The remaining notes are on the crystal's structure and ground state.", "The ground state's two gaps alone don't show whether spin–orbit coupling has inverted the bands.", "Without spin–orbit coupling, the gap in r²SCAN+rVV10 of a compound of Pb, Bi or Po can be far wider than the real one, as it is in PbTe and Bi₂Te₃.", "With spin–orbit coupling a gap in r²SCAN+rVV10 is usually too narrow, unless the bands are inverted, so it needn't be nearer the real one than the gap without."], "caution": "Some of these results are doubtful; see the notes after them.", "values": {"infrared_active_lines": 8, "strongest_line_cm-1": 107, "its_intensity_km_per_mol": 892, "total_intensity_km_per_mol": 3265, "highest_polar_longitudinal_frequency_cm-1": 264, "lines": [{"frequency_cm-1": 26, "symmetry": "Eg", "relative_intensity": null, "raman_active": true, "kinetic_energy": "Bi 76%, Se 23%"}, {"frequency_cm-1": 45, "symmetry": "A1g", "relative_intensity": null, "raman_active": true, "kinetic_energy": "Bi 62%, Se 36%"}, {"frequency_cm-1": 51, "symmetry": "Eu (⊥ c)", "relative_intensity": 41, "raman_active": false, "kinetic_energy": "Se 45%, Bi 37%, Ca 19%"}, {"frequency_cm-1": 85, "symmetry": "Eg", "relative_intensity": null, "raman_active": true, "kinetic_energy": "Se 72%", "motion": "stretches Bi–Se"}, {"frequency_cm-1": 91, "symmetry": "A2u (∥ c)", "relative_intensity": 3, "raman_active": false, "kinetic_energy": "Se 65%, Bi 19%, Ca 16%"}, {"frequency_cm-1": 107, "symmetry": "Eu (⊥ c)", "relative_intensity": 100, "raman_active": false, "kinetic_energy": "Se 87%", "motion": "stretches Bi–Se"}, {"frequency_cm-1": 136, "symmetry": "Eg", "relative_intensity": null, "raman_active": true, "kinetic_energy": "Se 81%", "motion": "stretches Bi–Se"}, {"frequency_cm-1": 136, "symmetry": "Eu (⊥ c)", "relative_intensity": 34, "raman_active": false, "kinetic_energy": "Se 93%", "motion": "stretches Bi–Se"}, {"frequency_cm-1": 145, "symmetry": "A1g", "relative_intensity": null, "raman_active": true, "kinetic_energy": "Se 87%", "motion": "stretches Bi–Se"}, {"frequency_cm-1": 158, "symmetry": "A2u (∥ c)", "relative_intensity": 12, "raman_active": false, "kinetic_energy": "Se 96%", "motion": "stretches Bi–Se and Ca–Se"}, {"frequency_cm-1": 173, "symmetry": "Eg", "relative_intensity": null, "raman_active": true, "kinetic_energy": "Ca 77%, Se 23%", "motion": "stretches Ca–Se"}, {"frequency_cm-1": 176, "symmetry": "A2u (∥ c)", "relative_intensity": 19, "raman_active": false, "kinetic_energy": "Se 67%, Bi 30%", "motion": "stretches Bi–Se"}, {"frequency_cm-1": 184, "symmetry": "A1g", "relative_intensity": null, "raman_active": true, "kinetic_energy": "Se 64%, Bi 35%", "motion": "stretches Bi–Se"}, {"frequency_cm-1": 184, "symmetry": "Eu (⊥ c)", "relative_intensity": 99, "raman_active": false, "kinetic_energy": "Ca 68%, Se 32%", "motion": "stretches Ca–Se"}, {"frequency_cm-1": 226, "symmetry": "A2u (∥ c)", "relative_intensity": 59, "raman_active": false, "kinetic_energy": "Ca 68%, Se 28%", "motion": "stretches Ca–Se"}, {"frequency_cm-1": 258, "symmetry": "A1g", "relative_intensity": null, "raman_active": true, "kinetic_energy": "Ca 87%", "motion": "stretches Ca–Se"}]}, "structure": {"cell": {"a": 4.163, "c": 16.638}, "sites": [["Ca", "2d", "1/3", "2/3", 0.1027], ["Bi", "2c", 0, 0, 0.3227], ["Se", "1a", 0, 0, 0], ["Se", "2d", "1/3", "2/3", 0.4147], ["Se", "2d", "1/3", "2/3", 0.7955]], "relaxed_in": "r²SCAN+rVV10", "starting_structure": "a calculated one, made by putting other elements into a structure from the Materials Project or the Crystallography Open Database and relaxing it with the learned potential PET-OMat"}, "ground_state": {"method": "r²SCAN+rVV10", "program": "dft", "energy_above_hull_meV_per_atom": 15, "magnetic_order": "none"}, "notes_on_the_results": {"notes": ["The second strongest line, at 184 cm⁻¹, is 99% as strong as the strongest, so a small error could make them change places.", "The Born charges, as means over directions and each element's atoms, are 2.58 for Ca, 4.46 for Bi and −2.82 for Se. A line's dipole needn't follow from the mean Born charges, since their principal values run from 1.95 to 5.71 for Bi and from −3.53 to −0.60 for Se.", "Spin–orbit coupling more than halves the gap in r²SCAN+rVV10, so these values, which leave it out, may be far off."]}, "run_times": {"this_property": ["r²SCAN+rVV10 finite-difference Γ-point phonons with their ground state (9 atoms, 144 k-points): 80 s on 16 vCPUs (Intel Xeon).", "r²SCAN DFPT permittivity and Born charges with their ground state (9 atoms, 144 k-points, further k-points of its own for the field's response): 68 s on 4 vCPUs (Intel Xeon 6975P-C).", "Together these used 26 vCPU-minutes."]}}